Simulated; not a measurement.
{"molecule": "Y(SH)3", "what": "How tris(sulfanyl)yttrium ionises, takes up an electron and breaks into ions, in the gas", "formula": "H3S3Y", "ligands": {"SH": "sulfanyl"}, "about": "Each species is calculated as one molecule in vacuum, in its lowest form found. Molecules are chosen to fill series, and some have never been made.", "series": ["The ions of M(SH)3, in the gas", "The ions of YX3, in the gas", "The ions of YCp₃₋ₙ(SH)ₙ, in the gas", "The ions of YCl₃₋ₙ(SH)ₙ, in the gas", "The ions of Y(SH)ₙ, in the gas", "Ions by the loss of SH from M(SH)3, in the gas", "Ions by the loss of X from YX3, in the gas", "Ions by the loss of SH from Y(SH)ₙ, in the gas"], "method": {"program": "PySCF 2.15.1, with density fitting. Our own code converges most of its orbitals, by direct minimisation, moves the atoms, and does some of its sums in a faster order.", "structures": "Relaxed in ωB97X-D3(BJ) and def2-TZVP (def2-SVP on C and H past 12 atoms), with core potentials beyond Kr, and with diffuse s and p functions for an anion. Differences of its forces gave the harmonic vibrations. Hirshfeld's charges and spins rest on spherical, spin-restricted Hartree–Fock atoms in their ground configurations, with fractional fillings.", "search": "A neutral's shapes, conformers and spins were searched with the learned potential OrbMol-v2, and then with DFT. Each ion was relaxed in its likely spins, first in def2-SVP, from the neutral's structure, from forms that the potential proposed and, with up to 8 atoms, from stretched and bent ones. It's the lowest form that any start reached, even if its bonds changed. Other isomers weren't searched for, and may lie lower.", "energies": "Differences of single points on those structures, with all electrons and scalar relativity (X2C), in x2c-TZVPPall with diffuse s, p and d functions (on H, x2c-TZVPall with a diffuse s). Each electronic state is the lowest found in ωB97X-D3(BJ), and the other methods start from it. Open shells are unrestricted, and so is a singlet where that was found to lower it. The main method is ωB97M-V, whose VV10 term is added after convergence, and B2GP-PLYP is a double hybrid. Each species has the spin that is lowest in ωB97M-V, unless all three other functionals put another lower. PBE0, and r²SCAN more so, tend to spread a hole or an extra electron too widely, which makes such ions too stable. An anion counts only if it holds its electron, in ωB97M-V and at its own structure, since the energy of one that doesn't depends on the basis.", "CCSD(T)": "On BHandHLYP's determinant of the same state, in x2c-QZVPPall with diffuse s to f functions (on H, x2c-TZVPPall with diffuse s and p). The empty orbitals are cut to the natural ones with fillings over about 10⁻⁴, and MP2 adds the rest. The valence is correlated, with the outer core of groups 1 to 12 and the filled d shell of groups 13 and 14. It isn't extrapolated to a complete basis.", "shared_terms": "Every method's value includes the same spin–orbit shift, from two-component X2C with Boettger's screening, in a split-valence basis, with 30% exact and 70% non-collinear Slater exchange, whose spin part is scaled where a transition metal's spin would otherwise change. In tests that scaling itself lowered a state by up to 0.14 eV (2% of an ionisation energy), and which states had it isn't recorded. The shift can also miss much of a degenerate level's lowering, which matters most in small radicals of heavy metals. Adiabatic values and thresholds are for 0 K, with the same unscaled zero-point energies. Vertical ones have none. An affinity is positive where the anion lies below the neutral.", "neutrals_whose_search_was_refined_in_PBE0-D3(BJ)_in_dft": ["Y(SH)3", "Y(SH)2", "SH"]}, "checks_against_measurements": ["On 24 measured vertical ionisation energies of transition metals' compounds (d⁰ and d¹⁰ halides and oxides, metallocenes and two carbonyls), ωB97M-V is off by a mean of 0.22 eV (2.3%), which passes the limit of 5% that was set beforehand, as do its trends. It had no case like this one, so this counts as unchecked.", "On 23 measured adiabatic ionisation energies of transition metals' compounds (small oxides, carbonyls, Cp compounds and three monofluorides), ωB97M-V is off by a mean of 0.22 eV (2.9%), which passes the limit of 5% that was set beforehand, as do its trends. It had no case like this one, so this counts as unchecked.", "On 36 measured adiabatic electron affinities of transition metals' compounds (mostly oxides and carbonyls, with only two halides), ωB97M-V is off by a mean of 0.20 eV (9.8%), which passes the limit of 12% that was set beforehand, as do its trends. It had no case like this one, so this counts as unchecked.", "On 14 measured vertical detachment energies (two thirds of them of metal halides' closed-shell anions), ωB97M-V is off by a mean of 0.13 eV (2.7%), but that is too few to judge. It gave no value for 1 more. Its mean signed error is -2.0%, and its largest is 0.22 eV. Its differences between related molecules are 17% off, and 5 of the 5 that are clearly not zero have the right sign. The other methods' mean errors are PBE0-D3(BJ) 11.1% on 14, r²SCAN-D4 15.0% on 14, B2GP-PLYP-D3(BJ) 5.4% on 14, CCSD(T) 1.2% on 14.", "On 16 measured thresholds of dissociative ionisation (of halomethanes, three hydrides and three carbonyls), ωB97M-V is off by a mean of 0.25 eV (2.1%), which passes the limit of 3% that was set beforehand, as do its trends. It had no case like this one, so this counts as unchecked.", "Vertical affinities and the other thresholds have no check of their own."], "check_of_the_search": "120 of these molecules, of up to 25 atoms, were drawn at random and calculated again from other starts, with twice the search. Of 63 main-group ones, 59 kept their ionisation energies and adiabatic affinity within 0.05 eV (about 0.5% of an ionisation energy), and in 1 a value changed by over 0.2 eV or only one search found the ion. Of 57 with a transition metal, 54 kept their ionisation energies and adiabatic affinity within 0.05 eV (about 0.5% of an ionisation energy), and in none a value changed by over 0.2 eV or only one search found the ion.", "check_in_a_second_code": "Psi4 1.11 repeated ωB97M-V's single points for 56 small molecules drawn at random, from its own first guess and with no search for the electronic state. Of 99 adiabatic ionisation energies and affinities, 88 agree within 0.02 eV (about 0.2% of an ionisation energy, or 1% of an affinity), and 9 differ by over 0.1 eV. In 8 of those Psi4's total energies are the higher, as they would be if it stopped in a higher state. The median difference is 0.3 meV. ", "ionisation": {"vertical_ionisation_energy": {"eV": {"ωB97M-V": 9.83, "PBE0-D3(BJ)": 9.22, "r²SCAN-D4": 8.96, "B2GP-PLYP-D3(BJ)": 9.54, "CCSD(T)": 9.84}, "agreement": "They agree on its sign, and span 0.88 eV (9% of ωB97M-V's).", "of_which_eV": {"spin–orbit": 0.0}}, "adiabatic_ionisation_energy": {"eV": {"ωB97M-V": 8.81, "PBE0-D3(BJ)": 8.57, "r²SCAN-D4": 8.52, "B2GP-PLYP-D3(BJ)": 8.74, "CCSD(T)": 8.9}, "agreement": "They agree on its sign, and span 0.38 eV (4% of ωB97M-V's).", "of_which_eV": {"zero-point": 0.03, "spin–orbit": 0.0}}, "the_ion's_relaxation_from_the_neutral's_structure_in_ωB97M-V_eV": -1.05, "the_orbital_that_is_emptied_in_ωB97M-V": {"percent_on": {"S 3p": 98}, "rms_radius_Å": 2.7, "without_that_electron_it_is_a": "doublet"}}, "attachment": {"vertical_electron_affinity": {"eV": {"ωB97M-V": 1.02, "PBE0-D3(BJ)": 1.12, "r²SCAN-D4": 1.16, "B2GP-PLYP-D3(BJ)": 1.08, "CCSD(T)": 1.12}, "agreement": "They agree on its sign, and span 0.14 eV (14% of ωB97M-V's).", "of_which_eV": {"spin–orbit": 0.0}}, "adiabatic_electron_affinity": {"eV": {"ωB97M-V": 1.25, "PBE0-D3(BJ)": 1.35, "r²SCAN-D4": 1.4, "B2GP-PLYP-D3(BJ)": 1.32, "CCSD(T)": 1.38}, "agreement": "They agree on its sign, and span 0.15 eV (12% of ωB97M-V's).", "of_which_eV": {"zero-point": 0.03, "spin–orbit": 0.0}}, "anion's_vertical_detachment_energy": {"eV": {"ωB97M-V": 1.57, "PBE0-D3(BJ)": 1.7, "r²SCAN-D4": 1.73, "B2GP-PLYP-D3(BJ)": 1.65, "CCSD(T)": 1.7}, "agreement": "They agree on its sign, and span 0.16 eV (10% of ωB97M-V's).", "of_which_eV": {"spin–orbit": 0.0}}, "the_ion's_relaxation_from_the_neutral's_structure_in_ωB97M-V_eV": -0.2, "the_extra_electron's_orbital_in_the_relaxed_anion_in_ωB97M-V": {"percent_on": {"Y 4d": 39, "Y 5s": 36, "beyond the free atoms' filled and partly filled shells": 18}, "rms_radius_Å": 2.2, "without_that_electron_it_is_a": "singlet"}}, "breaking": {"a_threshold_is": "The least energy that an electron has to bring, for two parts at rest in their lowest forms. An ion can appear later than that, since no barrier or rate of breaking is calculated, and attachment happens only at the molecule's resonances, which aren't calculated either. A negative threshold means that the step gives out energy. To break a bond into neutrals or an ion pair, an electron usually has to excite the molecule first, which can take several eV more than the energy given. Only the breaks that are listed were calculated, and another, such as one within a ligand or the loss of H2 or HX, may need less.", "breaks": [{"parts": [{"species": "Y(SH)2", "name": "bis(sulfanyl)yttrium", "spins": {"Y(SH)2": "doublet", "Y(SH)2⁺": "singlet", "Y(SH)2⁻": "singlet"}, "in_ωB97M-V_eV": {"adiabatic ionisation energy": 6.18, "adiabatic electron affinity": 1.54}}, {"species": "SH", "name": "sulfanyl radical", "spins": {"SH": "doublet", "SH⁺": "triplet", "SH⁻": "singlet"}, "in_ωB97M-V_eV": {"adiabatic ionisation energy": 10.39, "adiabatic electron affinity": 2.27}}], "thresholds": [{"bond dissociation energy at 0 K": "Y(SH)3 → Y(SH)2 + SH", "eV": {"ωB97M-V": 4.14, "PBE0-D3(BJ)": 4.04, "r²SCAN-D4": 4.1, "B2GP-PLYP-D3(BJ)": 4.03, "CCSD(T)": 4.1}, "agreement": "They agree on its sign, and span 0.11 eV (3% of ωB97M-V's).", "of_which_eV": {"zero-point": -0.07, "spin–orbit": -0.02}}, {"dissociative ionisation": "e⁻ + Y(SH)3 → Y(SH)2⁺ + SH + 2 e⁻", "eV": {"ωB97M-V": 10.32, "PBE0-D3(BJ)": 10.2, "r²SCAN-D4": 10.18, "B2GP-PLYP-D3(BJ)": 10.24, "CCSD(T)": 10.37}, "agreement": "They agree on its sign, and span 0.19 eV (2% of ωB97M-V's).", "of_which_eV": {"zero-point": -0.06, "spin–orbit": -0.02}, "dissociation_energy_of_Y(SH)3⁺_into_these_in_ωB97M-V_eV": 1.5}, {"dissociative ionisation": "e⁻ + Y(SH)3 → Y(SH)2 + SH⁺ + 2 e⁻", "eV": {"ωB97M-V": 14.52, "PBE0-D3(BJ)": 14.39, "r²SCAN-D4": 14.47, "B2GP-PLYP-D3(BJ)": 14.32, "CCSD(T)": 14.45}, "agreement": "They agree on its sign, and span 0.20 eV (1% of ωB97M-V's).", "of_which_eV": {"zero-point": -0.08, "spin–orbit": 0.0}, "dissociation_energy_of_Y(SH)3⁺_into_these_in_ωB97M-V_eV": 5.71}, {"dissociative attachment": "e⁻ + Y(SH)3 → Y(SH)2⁻ + SH", "eV": {"ωB97M-V": 2.6, "PBE0-D3(BJ)": 2.68, "r²SCAN-D4": 2.86, "B2GP-PLYP-D3(BJ)": 2.55, "CCSD(T)": 2.47}, "agreement": "They agree on its sign, and span 0.39 eV (15% of ωB97M-V's).", "of_which_eV": {"zero-point": -0.08, "spin–orbit": -0.02}, "dissociation_energy_of_Y(SH)3⁻_into_these_in_ωB97M-V_eV": 3.85}, {"dissociative attachment": "e⁻ + Y(SH)3 → Y(SH)2 + SH⁻", "eV": {"ωB97M-V": 1.87, "PBE0-D3(BJ)": 1.85, "r²SCAN-D4": 1.9, "B2GP-PLYP-D3(BJ)": 1.85, "CCSD(T)": 1.85}, "agreement": "They agree on its sign, and span 0.05 eV (3% of ωB97M-V's).", "of_which_eV": {"zero-point": -0.07, "spin–orbit": 0.0}, "dissociation_energy_of_Y(SH)3⁻_into_these_in_ωB97M-V_eV": 3.13}, {"ion pair": "e⁻ + Y(SH)3 → Y(SH)2⁺ + SH⁻ + e⁻", "eV": {"ωB97M-V": 8.05, "PBE0-D3(BJ)": 8.01, "r²SCAN-D4": 7.97, "B2GP-PLYP-D3(BJ)": 8.06, "CCSD(T)": 8.12}, "agreement": "They agree on its sign, and span 0.15 eV (2% of ωB97M-V's).", "of_which_eV": {"zero-point": -0.06, "spin–orbit": 0.0}}]}], "notes": ["In ωB97M-V the lowest dissociative ionisation here is e⁻ + Y(SH)3 → Y(SH)2⁺ + SH + 2 e⁻, at 10.32 eV. It's the lowest in the other methods too.", "In ωB97M-V the lowest dissociative attachment here is e⁻ + Y(SH)3 → Y(SH)2 + SH⁻, at 1.87 eV. It's the lowest in the other methods too."]}, "structures": [{"species": "Y(SH)3", "spin": "singlet", "in_ωB97X-D3(BJ)": {"parts": [{"part": "Y", "count": 1, "Hirshfeld_charge_e": 0.76}, {"part": "SH", "count": 3, "distances_Å": {"Y–S": 2.533}, "Hirshfeld_charge_e": -0.25}], "angles_degrees": {"S–Y–S": [120]}, "zero_point_energy_eV": 0.696, "harmonic_wavenumbers_cm⁻¹": "41 66 68 164 203 209 304 355 356 397 457 458 2714 2715 2715", "atoms_Å": "Y 0.000 0.000 0.000; S 2.304 -0.299 -1.010; H 2.305 0.987 -1.402; S -1.128 2.267 -0.058; H -2.190 1.760 0.593; S -1.165 -1.964 1.096; H -0.134 -2.762 0.768"}}, {"species": "Y(SH)3⁺", "spin": "doublet", "⟨S²⟩_in_ωB97M-V": 0.76, "starts_relaxed": {"by the learned potential": 28, "by DFT": 7}, "in_ωB97X-D3(BJ)": {"parts": [{"part": "Y", "count": 1, "Hirshfeld_charge_e": 0.99, "Hirshfeld_spin": 0.01}, {"part": "SH", "count": 1, "distances_Å": {"Y–S": 2.451}, "Hirshfeld_charge_e": -0.12, "Hirshfeld_spin": 0.0}, {"part": "SH", "count": 1, "distances_Å": {"Y–S": 2.574}, "Hirshfeld_charge_e": 0.06, "Hirshfeld_spin": 0.48}, {"part": "SH", "count": 1, "distances_Å": {"Y–S": 2.584}, "Hirshfeld_charge_e": 0.07, "Hirshfeld_spin": 0.51}], "angles_degrees": {"S–Y–S": [67, 104, 108]}, "zero_point_energy_eV": 0.728, "harmonic_wavenumbers_cm⁻¹": "73 78 96 177 269 332 354 360 389 436 482 531 2702 2727 2731", "atoms_Å": "Y 0.000 0.000 0.000; S 1.653 -0.612 -1.703; H 1.047 0.211 -2.581; S -2.096 0.599 -1.368; H -2.892 0.947 -0.343; S -1.811 -1.843 0.053; H -1.338 -2.391 -1.080"}}, {"species": "Y(SH)3⁻", "spin": "doublet", "⟨S²⟩_in_ωB97M-V": 0.75, "starts_relaxed": {"by the learned potential": 28, "by DFT": 7}, "in_ωB97X-D3(BJ)": {"parts": [{"part": "Y", "count": 1, "Hirshfeld_charge_e": 0.17, "Hirshfeld_spin": 0.86}, {"part": "SH", "count": 1, "distances_Å": {"Y–S": 2.602}, "Hirshfeld_charge_e": -0.38, "Hirshfeld_spin": 0.02}, {"part": "SH", "count": 2, "distances_Å": {"Y–S": 2.59}, "Hirshfeld_charge_e": -0.39, "Hirshfeld_spin": 0.06}], "angles_degrees": {"S–Y–S": [110, 114, 121]}, "zero_point_energy_eV": 0.666, "harmonic_wavenumbers_cm⁻¹": "58 66 72 101 125 188 260 277 303 422 444 448 2626 2629 2720", "atoms_Å": "Y 0.000 0.000 0.000; S 2.328 -0.119 -1.157; H 2.239 -1.457 -1.066; S -0.483 2.281 1.128; H -1.335 2.392 0.083; S -0.531 -2.238 1.197; H -1.500 -2.293 0.255"}}], "run_times": ["ωB97X-D3(BJ) relaxations of a neutral species, with its vibrations, and its single points in four functionals and with spin–orbit coupling, and its ions at that structure, its Hartree–Fock orbitals and its dipole in small fields, in PySCF, 3 runs (2 to 7 atoms): 40 to 445 s each on 4 vCPUs (AMD EPYC).", "CCSD(T) in a quadruple-zeta basis, in PySCF, 9 runs (5 to 7 atoms): 41 to 1,586 s each on 8 vCPUs (AMD EPYC, Intel Xeon).", "search over the ions' shapes, conformers and spins, with the learned potential OrbMol-v2, 2 runs (5 to 7 atoms): 24 to 25 s each on 4 vCPUs (AMD EPYC).", "ωB97X-D3(BJ) relaxations of a cation, with its vibrations, and its single points in four functionals and with spin–orbit coupling, in PySCF, 3 runs (2 to 7 atoms): 25 to 955 s each on 4 vCPUs (AMD EPYC).", "ωB97X-D3(BJ) relaxations of an anion, with its vibrations, and its single points in four functionals and with spin–orbit coupling, in PySCF, 3 runs (2 to 7 atoms): 28 to 788 s each on 4 vCPUs (AMD EPYC).", "CCSD(T) in a quadruple-zeta basis, in PySCF, 3 runs (2 atoms): 8 to 18 s each on 4 vCPUs (AMD EPYC)."]}